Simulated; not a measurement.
{"reaction": "V(NCO)4 → V(NCO)3 + NCO", "what": "Loss of NCO from tetrakis(isocyanato)vanadium as a radical, in the gas", "ligands": {"NCO": "isocyanato"}, "about": "Each species is calculated as one uncharged molecule in vacuum, in its lowest form found, whatever its form in a real solid, liquid or vapour. Molecules are chosen to fill series, and some have never been made.", "series": ["Loss of NCO from M(NCO)4 as a radical, in the gas", "Loss of X from VX4 as a radical, in the gas"], "method": {"program": "The DFT code, in Gaussian basis sets, with all electrons and scalar relativity (X2C).", "structures": "Shapes, conformers and spins were searched with the learned potential OrbMol-v2. The lowest few of each spin were then relaxed in PBE0-D3(BJ), which also gave the harmonic vibrations. That used x2c-TZVPPall on C and H, and the energies' basis on other atoms.", "energies": "Single points on those structures, each with a search for lower electronic states, in x2c-TZVPPall (quadruple zeta from K on) with added diffuse functions, and with no counterpoise correction. Open shells are unrestricted, and so is a singlet where that lowers it. Each species has the spin that is lowest in ωB97M-V, which is the main method. ωB97M(2) is a double hybrid. Its second-order term can fail badly for a partly filled d shell, above all in the first row.", "CCSD(T)": "On restricted Hartree–Fock orbitals, in x2c-TZVPPall, plus MP2's change on going to x2c-QZVPPall with added diffuse functions. Hf to Hg instead have cc-pwCVTZ-PP and cc-pwCVQZ-PP, with core potentials. The valence is correlated, with any shells just under it, and the rest is frozen. It isn't extrapolated to a complete basis. Where CCSD(T)'s reference wasn't Hartree–Fock's lowest determinant, both runs of MP2 kept that reference, by maximum overlap. ", "thermal_terms": "An ideal gas at 1 bar, of rigid rotors with PBE0-D3(BJ)'s unscaled harmonic vibrations. The entropy of modes under about 100 cm⁻¹ is damped by Grimme's formula. Only one conformer counts, so entropies and free energies of floppy molecules are rough. All the methods share these terms, and the spin–orbit shift.", "charges_and_bond_orders": "Intrinsic charges and spin populations come from the DFT code's own form of intrinsic atomic orbitals, and bond orders are Wiberg–Mayer indices in similar orbitals.", "spin_orbit_coupling": "Only degenerate radicals' first-order lowering is counted, from their PBE0 orbitals, or for a free atom from the DFT code's built-in PBE atom."}, "check_against_measurements": "This reaction counts as unchecked, as the check had too few cases like it. On 30 measured transition metals' bond enthalpies (nearly all to F, Cl or methyl, and none of them to Zr or Hf), ωB97M-V is off by a mean of 18 kJ/mol (4.8%), and passes the marks that were set beforehand.", "check_of_the_search": "Of 139 random reactions that were searched again, with 2.5 times the effort and other random starts, 0 of 263 species and 2 of 32 saddles came out over 4 kJ/mol lower. The largest fall in a barrier was 41 kJ/mol (13%). The reaction enthalpies moved by a mean of 0.1 kJ/mol (0.04%). That leaves out 1 whose repeat hadn't ended.", "doubts": ["Some of these results are doubtful; see the notes after them."], "products_less_reactants": {"enthalpy_at_298_K_kJ_per_mol": {"ωB97M-V": 297.6, "PBE0-D3(BJ)": 320.6, "r²SCAN-D4": 353.0, "ωB97M(2)": 336.3, "CCSD(T)": 328.3}, "agreement": "The 5 values agree on its sign. They span 55 kJ/mol, or 19% of ωB97M-V's.", "its_parts_kJ_per_mol": {"ωB97M-V electronic energy": 307.1, "spin–orbit shift": -0.5, "PBE0-D3(BJ) zero-point energy": -10.0, "heating to 298 K": 1.0}, "PBE0-D3(BJ)_entropy_at_298_K_J_per_mol_K": 157, "ωB97M-V_Gibbs_energy_at_1_bar_kJ_per_mol": {"298 K": 251, "500 K": 217, "700 K": 183}, "D3(BJ)_dispersion's_part_of_PBE0's_value_kJ_per_mol": 9.8}, "the_broken_bond_in_PBE0-D3(BJ)": {"ligand": "NCO", "distances_Å": {"V–N": 1.822}, "bond_order": 0.89, "relaxed_force_constant_N_per_m": 366, "ligand's_intrinsic_charge_e": -0.37, "ligand's_Bader_charge_e": -0.54, "electronic_energy_to_part_the_unrelaxed_fragments_kJ_per_mol": 365, "their_relaxation_afterwards_kJ_per_mol": {"the rest": -34, "the ligand": -2}}, "ceilings_on_the_rate": {"method": "A rough ceiling, as no path was searched: the equilibrium constant, times the rate at which the two products would rejoin if every collision of hard spheres 5 Å across did so, and at most kT/h. A barrier to rejoining, a change of spin or the need to line up makes the real rate lower, perhaps by powers of ten. It's the forward rate alone, in the high-pressure limit, so a small molecule at a reactor's pressure can be far slower, and a surface far faster. The rates aren't checked against measurements, and an error of 10 kJ/mol changes one 8-fold at 300 °C. The methods share their entropies, whose error can be tenfold too, and isn't in the spread.", "200 °C": {"log10_of_the_rate_per_s": {"ωB97M-V": -14.6, "PBE0-D3(BJ)": -17.2, "r²SCAN-D4": -20.7, "ωB97M(2)": -18.9, "CCSD(T)": -18.0}, "spread_across_methods_in_powers_of_ten": 6.1, "in_ωB97M-V": {"set_by": "the products' parting", "ΔH_kJ_per_mol": 296, "log10_of_the_prefactor_of_exp(−ΔH/RT)_per_s": 18.1}}, "300 °C": {"log10_of_the_rate_per_s": {"ωB97M-V": -8.9, "PBE0-D3(BJ)": -11.0, "r²SCAN-D4": -13.9, "ωB97M(2)": -12.4, "CCSD(T)": -11.7}, "spread_across_methods_in_powers_of_ten": 5.0, "in_ωB97M-V": {"set_by": "the products' parting", "ΔH_kJ_per_mol": 295, "log10_of_the_prefactor_of_exp(−ΔH/RT)_per_s": 18.1}}, "400 °C": {"log10_of_the_rate_per_s": {"ωB97M-V": -4.8, "PBE0-D3(BJ)": -6.6, "r²SCAN-D4": -9.1, "ωB97M(2)": -7.8, "CCSD(T)": -7.2}, "spread_across_methods_in_powers_of_ten": 4.3, "in_ωB97M-V": {"set_by": "the products' parting", "ΔH_kJ_per_mol": 295, "log10_of_the_prefactor_of_exp(−ΔH/RT)_per_s": 18.0}}}, "species": [{"species": "V(NCO)4", "name": "tetrakis(isocyanato)vanadium", "formula": "C4N4O4V", "spin": "doublet", "⟨S²⟩_in_ωB97M-V": 0.759, "starts_relaxed": {"by the learned potential": 32, "by DFT, until clearly higher": 1}, "in_PBE0-D3(BJ)": {"bonds_to_the_centre": [{"ligand": "NCO", "count": 4, "distances_Å": {"V–N": 1.822}, "bond_order": 0.89, "relaxed_force_constant_N_per_m": 366, "ligand's_intrinsic_charge_e": -0.37}], "angles_degrees": {"N–V–N": [106, 111]}, "centre's_charge_e": {"intrinsic": 1.47, "Bader": 2.16}, "centre's_intrinsic_spin_population": 0.95, "dipole_moment_D": 0.0, "highest_filled_level_eV": -7.59, "orbital_gap_eV": 2.91, "zero_point_energy_kJ_per_mol": 140.5, "entropy_at_298_K_J_per_mol_K": 532, "strongest_harmonic_infrared_bands_[cm⁻¹,km/mol]": [[526, 563], [560, 250], [1478, 570], [2320, 6359], [2335, 3921]], "atoms_Å": "V 0.000 0.000 0.000; O 3.275 1.764 -1.912; C 2.390 1.265 -1.349; N 1.480 0.746 -0.759; O -1.265 2.069 3.407; C -0.921 1.528 2.438; N -0.568 0.976 1.430; O -2.754 -0.063 -3.147; C -2.019 -0.057 -2.247; N -1.265 -0.053 -1.311; O 0.732 -3.771 1.654; C 0.543 -2.737 1.159; N 0.353 -1.670 0.639"}}, {"species": "V(NCO)3", "name": "tris(isocyanato)vanadium", "formula": "C3N3O3V", "spin": "triplet", "⟨S²⟩_in_ωB97M-V": 2.011, "spins_tried": ["singlet", "triplet"], "electronic_energies_of_other_low_spins_over_this_one_kJ_per_mol": {"broken-symmetry singlet (a mixture of spins, with ⟨S²⟩ = 0.93 in ωB97M-V)": {"ωB97M-V": 35.9, "PBE0-D3(BJ)": 35.7, "r²SCAN-D4": 31.4, "ωB97M(2)": 36.7}}, "starts_relaxed": {"by the learned potential": 38, "by DFT, until clearly higher": 2}, "in_PBE0-D3(BJ)": {"bonds_to_the_centre": [{"ligand": "NCO", "count": 3, "distances_Å": {"V–N": 1.851}, "bond_order": 0.81, "relaxed_force_constant_N_per_m": 340, "ligand's_intrinsic_charge_e": -0.44}], "angles_degrees": {"N–V–N": [113, 123]}, "centre's_charge_e": {"intrinsic": 1.37, "Bader": 1.86}, "centre's_intrinsic_spin_population": 2.05, "dipole_moment_D": 1.23, "highest_filled_level_eV": -7.45, "orbital_gap_eV": 3.58, "zero_point_energy_kJ_per_mol": 103.8, "entropy_at_298_K_J_per_mol_K": 458, "strongest_harmonic_infrared_bands_[cm⁻¹,km/mol]": [[489, 571], [539, 311], [1466, 499], [2271, 5728], [2324, 3680]], "atoms_Å": "V 0.000 0.000 0.000; O 0.161 4.131 0.834; C 0.117 2.995 0.604; N 0.072 1.814 0.365; O 2.492 -1.972 -2.776; C 1.810 -1.416 -2.014; N 1.106 -0.841 -1.228; O -2.665 -2.699 1.850; C -1.936 -1.943 1.346; N -1.185 -1.163 0.827"}}, {"species": "NCO", "name": "the neutral radical of the isocyanato ligand", "formula": "CNO", "smiles": "[N]=C=O", "spin": "doublet", "⟨S²⟩_in_ωB97M-V": 0.764}], "notes_on_the_results": {"doubts": ["ωB97M-V's reaction energy is 31 kJ/mol below CCSD(T)'s 338 (both electronic), so the main value is unsure.", "The DFT code warned of V(NCO)3 in CCSD(T) (reference not lowest), so that method's value is less sure."]}, "run_times": ["search over shapes, conformers and spins, with the learned potential OrbMol-v2, 3 runs (3 to 13 atoms): 10 to 69 s each on 4 vCPUs (AMD EPYC).", "PBE0-D3(BJ) relaxations and vibrations, in the DFT code, 2 runs (10 to 13 atoms): 643 to 874 s each on 8 vCPUs (AMD EPYC).", "single points in four functionals, with PBE0's charges and bond orders, in the DFT code, 3 runs (10 to 13 atoms): 260 to 456 s each on 8 vCPUs (AMD EPYC).", "PBE0-D3(BJ) relaxations and vibrations, in the DFT code (3 atoms): 67 s on 4 vCPUs (Intel Xeon).", "single points in four functionals, with PBE0's charges and bond orders, in the DFT code (3 atoms): 20 s on 4 vCPUs (AMD EPYC).", "CCSD(T) in a triple-zeta basis, and MP2 in a quadruple-zeta one, in the DFT code (13 atoms): 136 s on one H200.", "CCSD(T) in a triple-zeta basis, and MP2 in a quadruple-zeta one, in the DFT code, in which at least one calculation stopped for want of memory, 2 runs (10 atoms): 435 to 490 s each on 16 vCPUs (AMD EPYC, Intel Xeon).", "CCSD(T) in a triple-zeta basis, and MP2 in a quadruple-zeta one, in the DFT code, 2 runs (10 atoms): 1,628 to 1,841 s each on 32 vCPUs (AMD EPYC).", "CCSD(T) in a triple-zeta basis, and MP2 in a quadruple-zeta one, in the DFT code (3 atoms): 20 s on 4 vCPUs (AMD EPYC).", "PBE0-D3(BJ) single points of the two unrelaxed fragments, in the DFT code (10 atoms): 41 s on 4 vCPUs (AMD EPYC)."]}